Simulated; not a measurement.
{"formula": "TiFeAl2", "space_group": "F-43m", "property": "relaxed structure and formation energy", "method": {"name": "r²SCAN", "program": "dft", "known_error": "On magnetic metals in our tests, it missed measured formation enthalpies by 0.08 eV per atom and volumes by 2% on average. Its competing phases and elements may have used one too. Put on one zero, their energies agreed within 0.13 meV per atom in nine of ten, but about one magnetic run in fifty ended in another state."}, "notes": ["A learned potential took the relaxation's first steps, and DFT finished it. No distortion of lower symmetry was looked for, except any that an order of spins or orbitals brings, so the crystal may be unstable against one.", "The hull is built from a list of measured and predicted phases of these elements, in the same method. Most of those were relaxed by a learned potential and then loosely by DFT, which in a few left the potential's cell as it was.", "In our tests the cohesive energies of 22 transition metals missed by 0.4 eV per atom on average, and a compound carries its elements' errors in proportion.", "The states at the Fermi level are averaged over about 0.1 eV.", "A label such as Al1 counts that element's sites, in the structure's order.", "The formation energy is relative to ω-Ti (lower in r²SCAN than its usual form), ferromagnetic bcc Fe and fcc Al.", "Our list of phases has no other structure of this formula, so none was compared.", "r²SCAN puts the magnetic metals Cr, Fe and Co too low in energy beside many of their compounds, so one that has been made can seem unstable, most of all where that element is among its competing phases. In our tests, the formation energies of CoSb, Co₂P, Zr₂Co, HfCo₂, FeGe, FeSi and Cr₃Si lay about 0.1 to 0.2 eV per atom above measured ones, but those of Pt's alloys with Cr or Fe (CrPt₃, FePt, FePt₃ and Fe₃Pt) lay about as far below.", "r²SCAN can give a metal moments that are too large, or that the real one lacks, and can choose the wrong order."], "caution": "Some of these results are doubtful; see the notes after them.", "structure": {"cell": {"a": 6.036}, "sites": [["Ti", "4a", 0, 0, 0], ["Fe", "4c", 0.25, 0.25, 0.25], ["Al", "4b", 0.5, 0.5, 0.5], ["Al", "4d", 0.75, 0.75, 0.75]], "relaxed_in": "r²SCAN", "before_relaxation": {"source": "a calculated one from the Open Quantum Materials Database", "space_group": "F-43m", "cell": {"a": 6.007}, "sites": [["Ti", "4a", 0, 0, 0], ["Fe", "4c", 0.25, 0.25, 0.25], ["Al", "4b", 0.5, 0.5, 0.5], ["Al", "4d", 0.75, 0.75, 0.75]]}}, "values": {"formation_energy_eV_per_atom": -0.296, "energy_above_hull_meV_per_atom": 87, "cohesive_energy_eV_per_atom": 4.43, "band_gap_eV": 0.0, "states_at_fermi_level_per_eV_per_atom": 0.15, "unenhanced_sommerfeld_coefficient_mJ_per_K2_per_mol_of_atoms": 0.36, "density_g_per_cm3": 4.76, "volume_Å3_per_atom": 13.74, "magnetic_order": "antiferromagnetic", "kind_of_order_is_decided_in_this_method": true, "net_moment_μB_per_formula_unit": 0.0, "dimensions_of_bonding": 3, "is_polar": false, "nearest_neighbours_Å": {"Fe–Al": 2.61, "Ti–Al": 2.61, "Ti–Fe": 2.61}, "neighbours": {"Ti": "4 Fe at 2.61 Å and 10 Al (4 at 2.61 and 6 at 3.02 Å)", "Fe": "4 Ti at 2.61 Å and 10 Al (4 at 2.61 and 6 at 3.02 Å)", "Al1": "4 Fe at 2.61 Å, 4 Al at 2.61 Å and 6 Ti at 3.02 Å", "Al2": "4 Ti at 2.61 Å, 4 Al at 2.61 Å and 6 Fe at 3.02 Å"}, "lowest_mixture_of_other_formulas": [{"formula": "TiAl2", "space_group": "I4_1/amd", "share_of_atoms": 0.583, "formation_energy_eV_per_atom": -0.471, "structure_is_from": "the Materials Project"}, {"formula": "Fe2Al", "space_group": "P-3m1", "share_of_atoms": 0.25, "formation_energy_eV_per_atom": -0.227, "structure_is_from": "Alexandria"}, {"formula": "Ti2Fe3Al", "space_group": "P6_3/mmc", "share_of_atoms": 0.167, "formation_energy_eV_per_atom": -0.31, "structure_is_by_analogy": true}], "energy_above_that_mixture_meV_per_atom": 87}, "notes_on_the_results": {"notes": ["In its magnetic order, a distortion strains the crystal by up to 0.2%, which is averaged out in the structure that is given.", "It has no gap, as the valence and conduction bands overlap, by at least 0.36 eV."]}, "run_times": {"relaxation_and_ground_state": ["The learned potential PET-OMat, first guess at the structure, which DFT may not use (4 atoms): 8 s on 4 vCPUs (Intel Xeon).", "r²SCAN single point, 3 runs (spin-polarised): from 8 s (4 atoms, 6×6×6 k-mesh) to 17 s (8 atoms, 256 k-points, light settings) on 4 vCPUs (AMD EPYC), summing to 33 s.", "r²SCAN relaxation, 2 runs (4 atoms, 9×9×9 k-mesh, spin-polarised): 12 s (4 steps) and 15 s (5 steps) on 4 vCPUs (AMD EPYC).", "r²SCAN relaxation, 2 runs (spin-polarised, 6 steps): 13 s (4 atoms, 16×16×16 k-mesh) and 17 s (8 atoms, 392 k-points) on 16 vCPUs (AMD EPYC).", "r²SCAN single point, 11 runs (light settings): from 5 s (4 atoms, 8×8×8 k-mesh) to 18 s (16 atoms, 128 k-points, spin-polarised) on 4 vCPUs (AMD EPYC), summing to 1.9 min.", "r²SCAN single point (8 atoms, 2,048 k-points, spin-polarised): 17 s on 16 vCPUs (AMD EPYC).", "r²SCAN single point with band energies, 3 runs (8 atoms, 2,048 k-points, spin-polarised): from 19 s (bands at 16 k-points) to 38 s (bands at 665 k-points) on 16 vCPUs (AMD EPYC), summing to 83 s.", "Together these used 47 vCPU-minutes."]}}